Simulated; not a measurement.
{"formula": "BiAlTeO6", "space_group": "P312", "property": "piezoelectric response", "method": {"name": "r²SCAN, from the Berry phases and stresses of strained cells, the Born charges and the vibrations at Γ, at 0 K", "program": "dft", "known_error": "In our tests of r²SCAN on three crystals like wurtzite, d₃₃ was 2 to 20% from the measured one, and a soft crystal's coefficients, or those whose electrons' and atoms' parts largely cancel, can be much further off."}, "notes": ["The coefficients are the independent ones of one domain, in Voigt's notation, with x along a and y in the plane of a and b. e is for a held strain, and d for a free crystal. Both change sign in the inverted crystal.", "The values leave out spin–orbit coupling.", "The remaining notes are on the crystal's structure and ground state.", "With spin–orbit coupling a gap in r²SCAN is usually too narrow, so it needn't be nearer the real one than the gap without."], "caution": "Some of these results are doubtful; see the notes after them.", "structure": {"cell": {"a": 5.078, "c": 5.019}, "sites": [["Bi", "1a", 0, 0, 0], ["Al", "1d", "1/3", "2/3", 0.5], ["Te", "1f", "2/3", "1/3", 0.5], ["O", "6l", 0.0024, 0.3749, 0.2893]], "relaxed_in": "r²SCAN", "starting_structure": "a calculated one from the Open Quantum Materials Database"}, "values": {"largest_longitudinal_e_C_per_m2": 0.04, "largest_longitudinal_d_pC_per_N": 0.1, "largest_shear_d_pC_per_N": 0.9, "size_of_hydrostatic_d_pC_per_N": 0.0, "largest_longitudinal_g_mV_m_per_N": 0.3, "largest_thickness_coupling_k2_percent": 0.0, "largest_shear_thickness_coupling_k2_percent": 0.0, "largest_clamped_film_e31f_C_per_m2": 0.11, "largest_harvesting_figure_GPa": 0.07, "e_C_per_m2": {"e14": 0.08, "e22": 0.04}, "d_pC_per_N": {"d14": 0.9, "d22": 0.1}, "elastic_constants_GPa": {"C11": 301, "C12": 122, "C13": 98.0, "C33": 200, "C44": 79.2, "C15": 29.1}}, "ground_state": {"method": "r²SCAN", "program": "dft", "energy_above_hull_meV_per_atom": 0, "magnetic_order": "none"}, "notes_on_the_results": {"notes": ["The longitudinal e is largest in size along the lattice's [1 −1 0], at +0.04 C/m². Of that, +0.05 comes from the electrons with the atoms held, and −0.01 from the atoms' shifts.", "A plate's most nearly longitudinal thickness vibration has a coupling k² of under 0.1%, however the plate is cut. A shear thickness vibration's k² is under 0.1% in any cut.", "In a film that its substrate holds in the plane, the transverse coefficient e₃₁,f, which is the charge on its faces for a stretch in the plane, is up to 0.11 C/m² in size, with the film's normal along the lattice's [1 −1 0]. With that normal, e₃₁,f is −0.11 C/m² for a stretch along (x, y, z) = (0.40, 0.69, −0.61), against +0.04 for one across that. Of the −0.11, −0.23 comes from the electrons with the atoms held, and +0.12 from the atoms' shifts, to which the vibration at 533 cm⁻¹ (76% O and 20% Al, by kinetic energy) gives +0.29. The harvesting figure e₃₁,f²/ε is up to 0.07 GPa, with the normal along the lattice's [1 −1 0], where the film's relative permittivity is 19.9.", "In size, the largest longitudinal d is 0.1 pC/N, along the lattice's [1 −1 0]. The largest voltage coefficient g of a plate with electrodes on its faces, which is d over the free crystal's permittivity, both along its normal, is 0.3 mV m/N, along the lattice's [1 −1 0]. The largest shear coefficient of any cut is 0.9 pC/N in size, with the field along the lattice's [1 −1 0], and the shear in the plane normal to the field. The crystal isn't polar, so an equal pressure on all sides gives no polarisation.", "No total e here reaches 0.1 C/m², and two programs' values can differ by 0.02 C/m², so e and the figures that follow from it are rough.", "The remaining notes are on the crystal's structure and ground state.", "Without spin–orbit coupling, a wide gap in r²SCAN of an oxide of Bi is typically within about 10% of the measured edge of absorption."]}, "run_times": {"this_property": ["r²SCAN DFPT Γ-point phonons, permittivity and Born charges with their ground state (9 atoms, 96 k-points, further k-points of its own for the field's response): 17 s on 16 vCPUs (AMD EPYC).", "r²SCAN single point with Berry-phase polarisation, 5 runs (9 atoms, 5×5×5 k-mesh): 7 to 10 s each on 4 vCPUs (AMD EPYC), summing to 44 s.", "Together these used 7.5 vCPU-minutes."]}}